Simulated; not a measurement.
{"formula": "BaSr3Ag2", "space_group": "C2/m", "property": "relaxed structure and formation energy", "method": {"name": "r²SCAN", "program": "dft", "known_error": "On alloys and other crystals with few anions or none in our tests, it missed measured formation enthalpies by 0.05 eV per atom and volumes by 1.5% on average. Its competing phases and elements may have used any of our builds. Put on one zero, their energies agreed within 0.13 meV per atom in nine of ten, but about one magnetic run in fifty ended in another state."}, "notes": ["A learned potential took the relaxation's first steps, and DFT finished it. No distortion of lower symmetry was looked for, except any that an order of spins or orbitals brings, so the crystal may be unstable against one.", "In our tests the cohesive energies of 22 transition metals missed by 0.4 eV per atom on average, and a compound carries its elements' errors in proportion.", "The states at the Fermi level are averaged over about 0.1 eV.", "A label such as Sr1 counts that element's sites, in the structure's order."], "values": {"formation_energy_eV_per_atom": null, "cohesive_energy_eV_per_atom": 2.39, "band_gap_eV": 0.0, "states_at_fermi_level_per_eV_per_atom": 0.71, "unenhanced_sommerfeld_coefficient_mJ_per_K2_per_mol_of_atoms": 1.67, "density_g_per_cm3": 4.03, "volume_Å3_per_atom": 42.29, "magnetic_order": "ferrimagnetic", "kind_of_order_is_decided_in_this_method": false, "net_moment_μB_per_formula_unit": 0.23, "dimensions_of_bonding": 3, "is_polar": false, "nearest_neighbours_Å": {"Ag–Ag": 2.89, "Sr–Ag": 3.28, "Ba–Ag": 3.42}, "neighbours": {"Ba": "4 Ag (2 at 3.42, 1 at 3.52 and 1 at 3.75 Å) and 9 Sr at 4.26 to 4.46 Å", "Sr1": "4 Ag (2 at 3.37, 1 at 3.44 and 1 at 3.76 Å), 7 Sr at 4.19 to 4.49 Å and 2 Ba at 4.26 Å", "Sr2": "3 Ag (1 at 3.28 and 2 at 3.31 Å), 5 Sr at 4.19 to 4.45 Å and 4 Ba (2 at 4.33 and 2 at 4.46 Å)", "Sr3": "3 Ag (2 at 3.31 and 1 at 3.37 Å), 4 Sr (1 at 4.26, 2 at 4.31 and 1 at 4.34 Å) and 3 Ba (2 at 4.31 and 1 at 4.41 Å)", "Ag1": "2 Ag at 2.91 Å (109° apart), 4 Sr (2 at 3.31, 1 at 3.37 and 1 at 3.76 Å) and 3 Ba (2 at 3.42 and 1 at 3.52 Å)", "Ag2": "2 Ag at 2.89 Å (110° apart), 6 Sr at 3.28 to 3.44 Å and 1 Ba at 3.75 Å"}, "energy_above_hull_meV_per_atom": null}, "structure": {"cell": {"a": 18.9, "b": 4.725, "c": 13.608, "beta": 123.38}, "sites": [["Ba", "4i", 0.153, 0, 0.2428], ["Sr", "4i", 0.1563, 0, 0.7496], ["Sr", "4i", 0.4136, 0, 0.063], ["Sr", "4i", 0.4147, 0, 0.5562], ["Ag", "4i", 0.2321, 0, 0.5453], ["Ag", "4i", 0.2333, 0, 0.0452]], "relaxed_in": "r²SCAN", "before_relaxation": {"source": "a calculated one from the Alexandria database", "space_group": "C2/m", "cell": {"a": 18.91, "b": 4.75, "c": 13.481, "beta": 122.98}, "sites": [["Ba", "4i", 0.1509, 0, 0.2406], ["Sr", "4i", 0.1564, 0, 0.748], ["Sr", "4i", 0.4136, 0, 0.0634], ["Sr", "4i", 0.4147, 0, 0.5563], ["Ag", "4i", 0.2307, 0, 0.5479], ["Ag", "4i", 0.2316, 0, 0.0472]]}}, "notes_on_the_results": {"notes": ["The energy above the hull has no value, since the competing phases weren't searched for spins that no one atom holds, which could lower them too. Nor were the elements, so the formation energy, which such spins could change by much of its size, has no value either.", "The magnetic order is undecided, since the lowest states are too close to rank with confidence. The spin density's absolute value adds up to 1.38 μB per formula unit, and the moments within atomic spheres, without their signs, to 0.06. Before it's relaxed, this state lies 7.3 meV per atom below the one without spin. Another pattern of the spins is too close in energy to rank, so the pattern is in doubt, and with it the bands near the Fermi level. DFT often gives a metal weak moments that the real one lacks, so this one's may not be real.", "The lowest antiferromagnetic state lies 0.5 meV per atom above this one, with the full k-points and before either is relaxed."]}, "run_times": {"relaxation_and_ground_state": ["The learned potential PET-MAD, first guess at the structure, which DFT may not use (12 atoms): 10 s on 4 vCPUs (Intel Xeon).", "r²SCAN single point, 2 runs (12 atoms): 18 s (81 k-points, light settings) and 65 s (20 k-points, spin-polarised) on 4 vCPUs (AMD EPYC).", "r²SCAN single point, 2 runs (12 atoms, 81 k-points, spin-polarised, light settings): 24 to 39 s each on 16 vCPUs (AMD EPYC).", "r²SCAN relaxation, 2 runs (12 atoms): 23 s (96 k-points, 5 steps) and 25 s (225 k-points, 3 steps) on 16 vCPUs (AMD EPYC).", "r²SCAN single point, 19 runs: from 11 s (12 atoms, 40 k-points, light settings) to 23 min (12 atoms, 225 k-points, spin-polarised) on 4 vCPUs (Intel Xeon), summing to 82 min.", "r²SCAN single point, 2 runs (24 atoms, 135 k-points, spin-polarised): 2.8 to 9.7 min each on 16 vCPUs (Intel Xeon).", "r²SCAN relaxation (12 atoms, 96 k-points, spin-polarised, 6 steps): 17 min on 4 vCPUs (Intel Xeon).", "r²SCAN relaxation (12 atoms, 270 k-points, spin-polarised, 2 steps): 2.8 min on 16 vCPUs (Intel Xeon).", "r²SCAN single point with band energies (12 atoms, 270 k-points, bands at 147 k-points, spin-polarised): 2.9 min on 16 vCPUs (Intel Xeon).", "Together these used 12 vCPU-hours."]}}